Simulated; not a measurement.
{"formula": "CaYRh2", "space_group": "P4/mmm", "property": "orbital make-up of the electronic states", "method": {"name": "r²SCAN, with Löwdin's projections of the states", "program": "our DFT code", "known_error": "In our tests on 61 crystals, our DFT code and VASP agreed within 0.05 eV on a centre and 1 point on a share nine times in ten, but another choice of orbitals often changes a share by 10 to 60% of itself, and typically moves a centre by 0.1 eV, or by 0.3 for an early metal's d and 0.7 for a metal's p."}, "notes": ["Our DFT code projects the states on free atoms' orbitals, made orthogonal by Löwdin's method, and our own script averages over energy, so counts and shares are approximate.", "A shell's centre is the mean energy of the middle 80% of its filled states, over all its element's atoms, and its marks are the means around their 10% and 90% points. Its count includes its share of the bonds, so a formally empty shell has one too.", "Energies are from the Fermi level, and states are counted down to −12 eV, or −17 for Y 4d. A shell may have gaps between its marks, so its centre is a mean and needn't be a level. Weight in a distant band can pull a mark far out, and the centre too.", "Densities of states are of both spins, and are converged to about 5%, except beside narrow peaks and in dips. Those at the Fermi level are averaged over about 0.1 eV, so beside a steep edge they take in its tail.", "The rest of the states lies in shells that aren't named, such as most elements' outer s, or in no orbital, as between the atoms. Most metals' empty p shells aren't projected on, so their neighbours' counts and shares take in part of that weight.", "The empty d shell of Ca is projected on for the shares, and not for the counts.", "The d shells of Ca and Y are wide enough to take in part of the neighbours' states, so their weight in the filled states and at the Fermi level can be too high."], "caution": "The crystal's structure or ground state is in some doubt; see the notes after the results.", "structure": {"cell": {"a": 4.794, "c": 3.411}, "sites": [["Ca", "1a", 0, 0, 0], ["Y", "1c", 0.5, 0.5, 0], ["Rh", "2e", 0, 0.5, 0.5]], "relaxed_in": "r²SCAN", "starting_structure": "a calculated one from the Alexandria database"}, "values": {"filled_shells": {"Y 4d": {"electrons_per_atom": 2.0, "centre_eV": -2.22, "lower_mark_eV": -3.2, "upper_mark_eV": -0.6}, "Rh 4d": {"electrons_per_atom": 8.7, "centre_eV": -1.92, "lower_mark_eV": -2.9, "upper_mark_eV": -1.0}}, "states_at_the_fermi_level_per_eV_per_atom": 0.36, "mean_states_per_eV_per_atom_in_ranges_from_the_fermi_level": {"−1.5 to 0 eV": 1.13, "−0.3 to 0 eV": 0.42, "0 to 0.3 eV": 0.38, "0 to 1.5 eV": 0.43}, "shares_at_the_fermi_level_percent": {"Rh 4d": 30, "Y 4d": 27, "Ca 3d": 13, "the rest": 29}, "states_at_the_fermi_level_per_eV_per_atom_of_its_element": {"Ca 3d": 0.19, "Y 4d": 0.39, "Rh 4d": 0.22}}, "ground_state": {"method": "r²SCAN", "program": "our DFT code", "energy_above_hull_meV_per_atom": 40, "magnetic_order": "none"}, "notes_on_the_results": {"notes": ["Within 1.5 eV of the Fermi level the density of states, per eV and atom and averaged over about 0.1 eV, is highest (2.85) at −1.40 eV. Within 1.5 eV of the Fermi level it is lowest (0.31) at +0.65 eV.", "The remaining notes are on the crystal's structure and ground state.", "Another structure of this formula, one from Alexandria in space group P4/mmm too but with its atoms arranged differently, lies 21 meV per atom below the crystal."]}, "run_times": {"this_property": ["Our DFT code, r²SCAN single point with density of states, 2 runs (4 atoms, 640 k-points, 3,724-point k-mesh for the density of states): 22 to 42 s each on 4 vCPUs.", "Of these, the runs added for the analysis of the shells (methods run: r²SCAN) used 2.8 vCPU-minutes.", "Of these, the runs added for the analysis of the Fermi level (methods run: r²SCAN) used 88 vCPU-seconds.", "A calculation may also rest on runs that weren't added for it."]}}